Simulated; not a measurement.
{"series": "Ions by the loss of O from WO2Clₙ, in the gas", "what_changes": "the number of Cl ligands, n", "about": "These values are gathered from the members' own records, and the series may have further members that aren't given here. A pair of members is compared in the methods that have both. The methods disagree on it if two put it in opposite orders, each by more than any stated margin, and it's otherwise too close to tell if one is within that margin. Signs are counted likewise. A percentage is null where the mean size is within the margin. Agreement between methods doesn't show that they're right.", "quantities": [{"quantity": "the threshold at 0 K of dissociative attachment, with the electron on what is lost, in eV", "methods_and_checks": ["A threshold is the least energy that an electron has to bring for the parts at rest, with no barrier or resonance calculated, and a negative one means that the step gives out energy. Single points in PySCF, in a triple-zeta basis with diffuse functions (quadruple zeta for CCSD(T)), on ωB97X-D3(BJ) structures, with a shared spin–orbit shift and, unless the value is vertical, zero-point energy. A member may never have been made. Each ion has the lowest form that any start reached. Other isomers weren't searched for, and may lie lower. Thresholds of attachment aren't checked against measurements."], "members": [{"member": "e⁻ + WO2 → WO + O⁻", "note": "The methods disagree on the spin of WO: the singlet is lower in r²SCAN-D4, by up to 0.03 eV. The relaxed WO is taken as the triplet in every method. In ωB97M-V, WO2 is a mixture of spins (⟨S²⟩ is 0.44, against 0.00 for a pure singlet), and no energy is corrected for that.", "ωB97M-V": 5.09, "PBE0-D3(BJ)": 5.38, "r²SCAN-D4": 5.84, "B2GP-PLYP-D3(BJ)": 5.51, "CCSD(T)": 5.32}, {"member": "e⁻ + WO2Cl → WOCl + O⁻", "ωB97M-V": 5.52, "PBE0-D3(BJ)": 5.56, "r²SCAN-D4": 5.84, "B2GP-PLYP-D3(BJ)": 5.93, "CCSD(T)": 5.72}, {"member": "e⁻ + WO2Cl2 → WOCl2 + O⁻", "note": "The singlet of WOCl2 lies too close to its triplet to be sure of its spin.", "ωB97M-V": 5.38, "PBE0-D3(BJ)": 5.53, "r²SCAN-D4": 5.84, "B2GP-PLYP-D3(BJ)": 5.95, "CCSD(T)": 5.71}], "agreement": {"margin": 0.05, "all methods": {"on_each_member's_sign": {"agree": 3, "disagree": 0}, "on_each_pair's_order": {"agree": 0, "disagree": 0, "too_close_to_tell": 3}}, "PBE0-D3(BJ) against ωB97M-V": {"on_each_member's_sign": {"agree": 3, "disagree": 0}, "on_each_pair's_order": {"agree": 2, "disagree": 0, "too_close_to_tell": 1}, "mean_difference": 0.16, "mean_absolute_difference_as_percent_of_the_mean_size": 3.0, "mean_absolute_difference_in_changes_between_members_as_percent_of_their_mean_size": 58.1}, "r²SCAN-D4 against ωB97M-V": {"on_each_member's_sign": {"agree": 3, "disagree": 0}, "on_each_pair's_order": {"agree": 0, "disagree": 0, "too_close_to_tell": 3}, "mean_difference": 0.51, "mean_absolute_difference_as_percent_of_the_mean_size": 9.6, "mean_absolute_difference_in_changes_between_members_as_percent_of_their_mean_size": 100.0}, "B2GP-PLYP-D3(BJ) against ωB97M-V": {"on_each_member's_sign": {"agree": 3, "disagree": 0}, "on_each_pair's_order": {"agree": 2, "disagree": 0, "too_close_to_tell": 1}, "mean_difference": 0.467, "mean_absolute_difference_as_percent_of_the_mean_size": 8.8, "mean_absolute_difference_in_changes_between_members_as_percent_of_their_mean_size": 37.2}, "CCSD(T) against ωB97M-V": {"on_each_member's_sign": {"agree": 3, "disagree": 0}, "on_each_pair's_order": {"agree": 2, "disagree": 0, "too_close_to_tell": 1}, "mean_difference": 0.253, "mean_absolute_difference_as_percent_of_the_mean_size": 4.8, "mean_absolute_difference_in_changes_between_members_as_percent_of_their_mean_size": 30.2}}}, {"quantity": "the threshold at 0 K of dissociative ionisation, in eV", "methods_and_checks": ["A threshold is the least energy that an electron has to bring for the parts at rest, with no barrier or resonance calculated, and a negative one means that the step gives out energy. Single points in PySCF, in a triple-zeta basis with diffuse functions (quadruple zeta for CCSD(T)), on ωB97X-D3(BJ) structures, with a shared spin–orbit shift and, unless the value is vertical, zero-point energy. A member may never have been made. Each ion has the lowest form that any start reached. Other isomers weren't searched for, and may lie lower. The check that follows covers only the members that are marked as within it. On 16 measured thresholds of dissociative ionisation (of halomethanes, three hydrides and three carbonyls), ωB97M-V is off by a mean of 0.25 eV (2.1%), which passes the limit of 3% that was set beforehand, as do its trends."], "members": [{"member": "e⁻ + WO2 → WO⁺ + O + 2 e⁻", "note": "CCSD(T) is unsure, since its triples move it by 0.71 eV for this value. In ωB97M-V, WO2 is a mixture of spins (⟨S²⟩ is 0.44, against 0.00 for a pure singlet), and no energy is corrected for that.", "ωB97M-V": 14.63, "PBE0-D3(BJ)": 14.49, "r²SCAN-D4": 14.91, "B2GP-PLYP-D3(BJ)": 14.77, "CCSD(T)": 14.68}, {"member": "e⁻ + WO2Cl → WOCl⁺ + O + 2 e⁻", "ωB97M-V": 15.52, "PBE0-D3(BJ)": 15.46, "r²SCAN-D4": 15.8, "B2GP-PLYP-D3(BJ)": 15.7, "CCSD(T)": 15.64}, {"member": "e⁻ + WO2Cl2 → WOCl2⁺ + O + 2 e⁻", "ωB97M-V": 15.64, "PBE0-D3(BJ)": 15.61, "r²SCAN-D4": 15.87, "B2GP-PLYP-D3(BJ)": 15.88, "CCSD(T)": 15.79}], "agreement": {"margin": 0.05, "all methods": {"on_each_member's_sign": {"agree": 3, "disagree": 0}, "on_each_pair's_order": {"agree": 3, "disagree": 0}}, "PBE0-D3(BJ) against ωB97M-V": {"on_each_member's_sign": {"agree": 3, "disagree": 0}, "on_each_pair's_order": {"agree": 3, "disagree": 0}, "mean_difference": -0.0767, "mean_absolute_difference_as_percent_of_the_mean_size": 0.5, "mean_absolute_difference_in_changes_between_members_as_percent_of_their_mean_size": 10.9}, "r²SCAN-D4 against ωB97M-V": {"on_each_member's_sign": {"agree": 3, "disagree": 0}, "on_each_pair's_order": {"agree": 3, "disagree": 0}, "mean_difference": 0.263, "mean_absolute_difference_as_percent_of_the_mean_size": 1.7, "mean_absolute_difference_in_changes_between_members_as_percent_of_their_mean_size": 5.0}, "B2GP-PLYP-D3(BJ) against ωB97M-V": {"on_each_member's_sign": {"agree": 3, "disagree": 0}, "on_each_pair's_order": {"agree": 3, "disagree": 0}, "mean_difference": 0.187, "mean_absolute_difference_as_percent_of_the_mean_size": 1.2, "mean_absolute_difference_in_changes_between_members_as_percent_of_their_mean_size": 9.9}, "CCSD(T) against ωB97M-V": {"on_each_member's_sign": {"agree": 3, "disagree": 0}, "on_each_pair's_order": {"agree": 3, "disagree": 0}, "mean_difference": 0.107, "mean_absolute_difference_as_percent_of_the_mean_size": 0.7, "mean_absolute_difference_in_changes_between_members_as_percent_of_their_mean_size": 9.9}}}, {"quantity": "the threshold at 0 K of dissociative attachment, with the electron on what remains, in eV", "methods_and_checks": ["A threshold is the least energy that an electron has to bring for the parts at rest, with no barrier or resonance calculated, and a negative one means that the step gives out energy. Single points in PySCF, in a triple-zeta basis with diffuse functions (quadruple zeta for CCSD(T)), on ωB97X-D3(BJ) structures, with a shared spin–orbit shift and, unless the value is vertical, zero-point energy. A member may never have been made. Each ion has the lowest form that any start reached. Other isomers weren't searched for, and may lie lower. Thresholds of attachment aren't checked against measurements."], "members": [{"member": "e⁻ + WO2 → WO⁻ + O", "note": "In ωB97M-V, WO2 is a mixture of spins (⟨S²⟩ is 0.44, against 0.00 for a pure singlet), and no energy is corrected for that.", "ωB97M-V": 5.57, "PBE0-D3(BJ)": 5.7, "r²SCAN-D4": 6.16, "B2GP-PLYP-D3(BJ)": 6.05, "CCSD(T)": 5.78}, {"member": "e⁻ + WO2Cl → WOCl⁻ + O", "note": "The methods disagree on the spin of WOCl⁻: the singlet is lower in r²SCAN-D4, by up to 0.07 eV. The relaxed WOCl⁻ is taken as the triplet in every method.", "ωB97M-V": 5.02, "PBE0-D3(BJ)": 5.27, "r²SCAN-D4": 5.83, "B2GP-PLYP-D3(BJ)": 5.45, "CCSD(T)": 5.22}, {"member": "e⁻ + WO2Cl2 → WOCl2⁻ + O", "ωB97M-V": 4.83, "PBE0-D3(BJ)": 5.05, "r²SCAN-D4": 5.51, "B2GP-PLYP-D3(BJ)": 5.34, "CCSD(T)": 5.05}], "agreement": {"margin": 0.05, "all methods": {"on_each_member's_sign": {"agree": 3, "disagree": 0}, "on_each_pair's_order": {"agree": 3, "disagree": 0}}, "PBE0-D3(BJ) against ωB97M-V": {"on_each_member's_sign": {"agree": 3, "disagree": 0}, "on_each_pair's_order": {"agree": 3, "disagree": 0}, "mean_difference": 0.2, "mean_absolute_difference_as_percent_of_the_mean_size": 3.9, "mean_absolute_difference_in_changes_between_members_as_percent_of_their_mean_size": 16.2}, "r²SCAN-D4 against ωB97M-V": {"on_each_member's_sign": {"agree": 3, "disagree": 0}, "on_each_pair's_order": {"agree": 3, "disagree": 0}, "mean_difference": 0.693, "mean_absolute_difference_as_percent_of_the_mean_size": 13.5, "mean_absolute_difference_in_changes_between_members_as_percent_of_their_mean_size": 29.7}, "B2GP-PLYP-D3(BJ) against ωB97M-V": {"on_each_member's_sign": {"agree": 3, "disagree": 0}, "on_each_pair's_order": {"agree": 3, "disagree": 0}, "mean_difference": 0.473, "mean_absolute_difference_as_percent_of_the_mean_size": 9.2, "mean_absolute_difference_in_changes_between_members_as_percent_of_their_mean_size": 10.8}, "CCSD(T) against ωB97M-V": {"on_each_member's_sign": {"agree": 3, "disagree": 0}, "on_each_pair's_order": {"agree": 3, "disagree": 0}, "mean_difference": 0.21, "mean_absolute_difference_as_percent_of_the_mean_size": 4.1, "mean_absolute_difference_in_changes_between_members_as_percent_of_their_mean_size": 2.7}}}]}